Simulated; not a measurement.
{"formula": "C11H11BrS3Si", "space_group": "P-1", "property": "spin–orbit splittings at the band edges", "method": {"name": "r²SCAN with spin–orbit coupling", "program": "dft", "known_error": "In our tests on 11 semiconductors with no atom heavier than tellurium, r²SCAN's split-off energies were typically 5% under the measured ones (in Carrier and Wei, arXiv:cond-mat/0403409), while its gaps are usually too narrow, and its spin splittings have had only one test against measurement (Sakano et al., arXiv:1205.3005)."}, "notes": ["The bands, and so the gap, were made self-consistent with spin–orbit coupling, with no atom moved.", "The crystal has an inversion, which with time reversal keeps every level twofold, so no band's spins are split.", "Coordinates of k are in the reciprocal axes of the conventional cell.", "The remaining notes are on the crystal's structure and ground state.", "In a crystal of molecules, the gap in r²SCAN+rVV10 was typically 35 to 45% narrower than by G₀W₀ in our tests."], "values": {"r²SCAN_gap_without_the_coupling_eV": 3.13, "r²SCAN_gap_with_the_coupling_eV": 3.13, "valence_top_at": "near k = (0.33, 0.25, 0.5)", "conduction_bottom_at": "zone-boundary point k = (0.5, 0.5, 0)", "valence_spin_splitting_meV": 0, "valence_spin_splitting_coefficient_α_eV_Å": 0, "conduction_spin_splitting_meV": 0, "conduction_spin_splitting_coefficient_α_eV_Å": 0}, "structure": {"cell": {"a": 7.893, "b": 9.31, "c": 9.748, "alpha": 87.07, "beta": 80, "gamma": 68.42}, "sites": [["Si", "2i", 0.1378, 0.1928, 0.4281], ["C", "2i", 0.1123, 0.7257, 0.5864], ["C", "2i", 0.1646, 0.4558, 0.2653], ["C", "2i", 0.1729, 0.7486, 0.0224], ["C", "2i", 0.1756, 0.1461, 0.6117], ["C", "2i", 0.2344, 0.3428, 0.3588], ["C", "2i", 0.2469, 0.8433, 0.944], ["C", "2i", 0.2564, 0.015, 0.3161], ["C", "2i", 0.2826, 0.5376, 0.215], ["C", "2i", 0.2862, 0.6552, 0.1157], ["C", "2i", 0.4434, 0.4847, 0.274], ["C", "2i", 0.4487, 0.6846, 0.1036], ["H", "2i", 0.034, 0.4771, 0.2314], ["H", "2i", 0.1281, 0.7044, 0.6958], ["H", "2i", 0.1214, 0.2495, 0.6778], ["H", "2i", 0.1066, 0.0675, 0.656], ["H", "2i", 0.1797, 0.8066, 0.5476], ["H", "2i", 0.185, 0.6173, 0.5276], ["H", "2i", 0.1903, 0.924, 0.8654], ["H", "2i", 0.207, 0.9221, 0.3523], ["H", "2i", 0.2324, 0.04, 0.209], ["H", "2i", 0.3227, 0.0892, 0.617], ["H", "2i", 0.4059, 0.9699, 0.3137], ["S", "2i", 0.4028, 0.4237, 0.7862], ["S", "2i", 0.4473, 0.3378, 0.3881], ["S", "2i", 0.4612, 0.8208, 0.9814], ["Br", "2i", 0.054, 0.2654, 0.998]], "relaxed_in": "r²SCAN+rVV10", "starting_structure": "a measured one from the Crystallography Open Database"}, "ground_state": {"method": "r²SCAN+rVV10", "program": "dft", "energy_above_hull_meV_per_atom": 231, "magnetic_order": "none"}, "notes_on_the_results": {"notes": ["Without the coupling, neither edge is a threefold level that lies clear of the other bands, so no split-off energy is given.", "The remaining notes are on the crystal's structure and ground state.", "Its volume ends 7% smaller than in the measured structure from which it began. The calculation leaves out thermal and zero-point expansion."]}, "run_times": {"this_property": ["r²SCAN single point, 2 runs (54 atoms): 20 s (18 k-points) and 26 s (60 k-points) on 16 vCPUs.", "r²SCAN single point with band energies, 2 runs (54 atoms, 18 k-points): 17 s (bands at 95 k-points) and 34 s (bands at 38 k-points) on 16 vCPUs.", "r²SCAN+SOC single point with band energies (54 atoms, 18 k-points, with a search for the band edges over many further k-points): 27 s on 16 vCPUs (AMD EPYC).", "Together these used 33 vCPU-minutes."]}}